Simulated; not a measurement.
{"formula": "ZrO2", "space_group": "P2_1/c", "property": "a dopant's or impurity's charge states, levels and formation energy", "of": {"defect": "interstitial P"}, "series": ["Guests between the atoms in ZrO2 (P2_1/c)", "P between the atoms in different crystals"], "results": {"r²SCAN": {"method": {"name": "r²SCAN supercell at one k-point, searched from several starting structures in PBEsol, corrected for its size, and set against HSE06's band edges, with the energies of the states that are stable or nearly so from a larger supercell of 144 atoms", "program": "VASP 6.6.1 for the supercells and the alignment of the band edges, and our DFT code for the host's permittivities, gap in HSE06 and competing phases, with our own scripts for the search, the relaxations and the size correction", "known_error": "As it's run here, against 10 measured levels of interstitials (all in Si or Ge), this method was 0.08 eV off on average, or 7% of the gap (18% at worst), where guessing mid-gap is 27% off. Any that it didn't find in the gap (2) count as at its edge. That passed our mark. The tests of the method as it's run here weren't blind: the calculation, and our rules for which values count, were refined after results on those cases had been seen, though nothing was fitted to them. Formation energies were checked only for 8 interstitial 3d metals in Si, and were 0.43 eV (16%) from measured ones on average, and mostly too low.", "formation_energies": "They are VASP's, all lowered by 0.07 eV, which is our DFT code's difference from it on single points at a charge of +3, each with its own elements. That is because VASP's PAW files here are lighter."}, "values": {"host_band_gap_in_HSE06_eV": 5.21, "stable_charges": [5, 3, 1, -1, -3], "transition_levels": [{"charges": "+5/+3", "above_valence_band_eV": 2.44, "below_conduction_band_eV": 2.77}, {"charges": "+3/+1", "above_valence_band_eV": 3.05, "below_conduction_band_eV": 2.15}, {"charges": "+1/-1", "above_valence_band_eV": 4.01, "below_conduction_band_eV": 1.19}, {"charges": "-1/-3", "above_valence_band_eV": 4.26, "below_conduction_band_eV": 0.95}], "formation_energy_with_fermi_level_at_valence_band_top_eV": {"+5": -10.24, "+4": -7.03, "+3": -5.37, "+2": -1.86, "+1": 0.74, "-1": 8.76, "-2": 13.48, "-3": 17.28}, "formation_energy_with_fermi_level_in_mid_gap_eV": 2.44, "growth_for_these_energies": {"favours_the_defect": "most", "chemical_potentials_from_elements_at_0_K_eV": {"P": 0.0}, "in_equilibrium_with": ["elemental P"]}, "capture_of_a_carrier": {"charge_before": 2, "captures": "electron", "zero_phonon_line_eV": 2.61, "relaxation_energy_eV": 1.19, "mean_phonon_energy_meV": 68, "huang_rhys_factor": 17.7, "classical_barrier_to_nonradiative_capture_eV": 0.42, "emission_peak_if_radiative_eV": 1.41, "emission_width_at_300_K_eV": 0.72}}, "bader_charges": {"method": "Bader's partition of r²SCAN's density in our DFT code, on VASP's structures and spins, in units of e. They are usually much smaller than formal charges.", "by_the_cell's_charge": {"+5": {"guest": 3.88, "nearest_neighbours": [{"element": "O", "count": 4, "mean_charge": -1.54, "in_the_perfect_crystal": -1.33}]}, "+3": {"guest": 2.38, "nearest_neighbours": [{"element": "O", "count": 3, "mean_charge": -1.51, "in_the_perfect_crystal": -1.33}]}, "+1": {"guest": 1.03, "nearest_neighbours": [{"element": "O", "count": 2, "mean_charge": -1.44, "in_the_perfect_crystal": -1.32}]}, "−1": {"guest": -0.2, "nearest_neighbours": [{"element": "O", "count": 1, "mean_charge": -1.37, "in_the_perfect_crystal": -1.32}]}, "−3": {"guest": -1.23, "nearest_neighbours": [{"element": "Zr", "count": 6, "mean_charge": 2.54, "in_the_perfect_crystal": 2.69}, {"element": "O", "count": 7, "mean_charge": -1.34, "in_the_perfect_crystal": -1.34}]}}}, "second_code": {"method": "Our DFT code repeated the stable states in r²SCAN as single points on VASP's structures and spins, with its own PAW files and its own energies of the elements. It then searched each for a lower electronic state, with the spin free and the atoms held. The structures, the band edges, any change in a larger supercell and any hydrogen-like estimate are taken from the first calculation, so those aren't checked.", "levels_above_valence_band": {"(+5/+3)": {"VASP_eV": 2.44, "dft_eV": 2.46, "difference_as_percent_of_the_gap": 0.5}, "(+3/+1)": {"VASP_eV": 3.05, "dft_eV": 3.08, "difference_as_percent_of_the_gap": 0.4}, "(+1/−1)": {"VASP_eV": 4.01, "dft_eV": 4.01, "difference_as_percent_of_the_gap": 0.0}, "(−1/−3)": {"VASP_eV": 4.26, "dft_eV": 4.25, "difference_as_percent_of_the_gap": -0.1}}, "formation_energy_from_the_elements_in_mid_gap": {"VASP_eV": 2.51, "dft_eV": 2.44, "difference_as_percent": -2.6}, "search_by_charge": {"+5": "It found no state more than 0.05 eV lower.", "+3": "It found no state more than 0.05 eV lower.", "+1": "It found no state more than 0.05 eV lower.", "−1": "It found no state more than 0.05 eV lower.", "−3": "It found no state more than 0.05 eV lower."}}, "g0w0": {"method": "Our DFT code ran G₀W₀ from r²SCAN, without spin–orbit coupling, on the host's own cell, with a k-mesh of 3×3×3, and on the defect's closed shells, with the supercell's 72 sites and one k-point. A closed shell's quasiparticle gives the level with the atoms held, and our own code corrects that for the cell's size, taking its charge as a point. VASP's energy of the relaxation that follows is added where an electron leaves, and subtracted where one arrives. A level that takes several electrons at once is the mean of its steps. These levels weren't converged in the cell's size or checked against measurements, and a d or f level can depend strongly on the functional from which G₀W₀ starts.", "host's_gap_eV": 5.5, "levels": {"(+5/+3)": {"r²SCAN's_level_as_percent_of_HSE06's_gap": 47, "G₀W₀'s_level_above_its_valence_band_eV": 2.43, "as_percent_of_its_gap": 44, "steps": [{"from_charge": 5, "to_charge": 4, "G₀W₀'s_level_with_the_atoms_held_eV": 4.66, "r²SCAN's_relaxation_energy_eV": 1.02, "change_in_a_larger_supercell_eV": -0.21}, {"from_charge": 3, "to_charge": 4, "G₀W₀'s_level_with_the_atoms_held_eV": -0.12, "r²SCAN's_relaxation_energy_eV": 1.51, "change_in_a_larger_supercell_eV": 0.05}]}, "(+3/+1)": {"r²SCAN's_level_as_percent_of_HSE06's_gap": 59, "G₀W₀'s_level_above_its_valence_band_eV": 3.19, "as_percent_of_its_gap": 58, "steps": [{"from_charge": 3, "to_charge": 2, "G₀W₀'s_level_with_the_atoms_held_eV": 5.03, "r²SCAN's_relaxation_energy_eV": 1.29, "change_in_a_larger_supercell_eV": 0.05}, {"from_charge": 1, "to_charge": 2, "G₀W₀'s_level_with_the_atoms_held_eV": 1.45, "r²SCAN's_relaxation_energy_eV": 1.17, "change_in_a_larger_supercell_eV": -0.02}]}, "(−1/−3)": {"r²SCAN's_level_as_percent_of_HSE06's_gap": 82, "G₀W₀'s_level_above_its_valence_band_eV": 4.43, "as_percent_of_its_gap": 81, "steps": [{"from_charge": -1, "to_charge": -2, "G₀W₀'s_level_with_the_atoms_held_eV": 5.69, "r²SCAN's_relaxation_energy_eV": 0.71, "change_in_a_larger_supercell_eV": 0.04}, {"from_charge": -3, "to_charge": -2, "G₀W₀'s_level_with_the_atoms_held_eV": 2.72, "r²SCAN's_relaxation_energy_eV": 1.03, "change_in_a_larger_supercell_eV": 0.09}]}}}}, "HSE06": {"method": {"name": "HSE06 supercell at one k-point, with the atoms relaxed from where r²SCAN left them after a search in PBEsol, and corrected for its size, with r²SCAN's changes of energy in a larger supercell of 144 atoms", "program": "Our DFT code, after the semilocal runs in VASP 6.6.1, with our own scripts for the search, the relaxations and the size correction", "known_error": "As it's run here, against 9 measured levels of interstitials (all in Si or Ge), this method was 0.13 eV off on average, or 12% of the gap (28% at worst), where guessing mid-gap is 26% off. Any that it didn't find in the gap (2) count as at its edge. That missed our pass mark, since it lacked over a fifth of the levels. It gave no value for 1 more. The tests of the method as it's run here weren't blind: the calculation, and our rules for which values count, were refined after results on those cases had been seen, though nothing was fitted to them."}, "values": {"host_band_gap_eV": 5.29, "stable_charges": [5, 3, 1, -1, -3], "transition_levels": [{"charges": "+5/+3", "above_valence_band_eV": 2.5, "below_conduction_band_eV": 2.79}, {"charges": "+3/+1", "above_valence_band_eV": 3.22, "below_conduction_band_eV": 2.07}, {"charges": "+1/-1", "above_valence_band_eV": 4.14, "below_conduction_band_eV": 1.15}, {"charges": "-1/-3", "above_valence_band_eV": 4.37, "below_conduction_band_eV": 0.92}]}}, "DD-RSH-CAM": {"method": {"name": "DD-RSH-CAM supercell at one k-point, with the atoms relaxed from where r²SCAN left them after a search in PBEsol, and corrected for its size, with r²SCAN's changes of energy in a larger supercell of 144 atoms", "program": "Our DFT code, after the semilocal runs in VASP 6.6.1, with our own scripts for the search, the relaxations and the size correction", "known_error": "As it's run here, against 9 measured levels of interstitials (all in Si or Ge), this method was 0.23 eV off on average, or 20% of the gap (54% at worst), and mostly too high, where guessing mid-gap is 26% off. Any that it didn't find in the gap (2) count as at its edge. That missed our pass mark, since it lacked over a fifth of the levels. It gave no value for 1 more. The tests of the method as it's run here weren't blind: the calculation, and our rules for which values count, were refined after results on those cases had been seen, though nothing was fitted to them."}, "values": {"host_band_gap_eV": 6.33, "stable_charges": [5, 3, 1, -1, -3], "transition_levels": [{"charges": "+5/+3", "above_valence_band_eV": 3.22, "below_conduction_band_eV": 3.11}, {"charges": "+3/+1", "above_valence_band_eV": 4.02, "below_conduction_band_eV": 2.31}, {"charges": "+1/-1", "above_valence_band_eV": 4.88, "below_conduction_band_eV": 1.45}, {"charges": "-1/-3", "above_valence_band_eV": 5.09, "below_conduction_band_eV": 1.24}]}}}, "agreement": "The functionals r²SCAN, HSE06 and DD-RSH-CAM agree that this defect can turn positive (a donor level) or negative (an acceptor level), and that it is stable at a charge of +5, +3, +1, −1 and −3. A level counts here however deep it is, and needn't dope the crystal. Of the levels that can be compared, (+3/+1) differs most: r²SCAN, HSE06 and DD-RSH-CAM put it 59%, 61% and 64% of the way up their gaps, and differ by 5% of the gap. These results aren't independent: the hybrids start from r²SCAN's structures and spins, or from each other's, and try no other charge, and r²SCAN takes HSE06's band edges.", "formation_energy_from_the_elements_in_mid_gap": {"about": "The guest comes from its element at 0 K, and any atom that it replaces returns to its own, so no compound limits their chemical potentials. The Fermi level is in the middle of HSE06's gap, and each method has its own lowest charge there. The elements have r²SCAN's structures and magnetic orders in each method, but for weak moments and moves worth under 0.05 eV, and any change that r²SCAN found in a larger supercell is added in each. Unless it's noted otherwise, the r²SCAN and rev-vdW-DF2 values are VASP's, shifted by our DFT code's difference from it on single points in r²SCAN. The HSE06 value comes from the same code and supercells as its levels, with no dispersion forces. The rev-vdW-DF2 value comes from single points in VASP on r²SCAN's structures and spins, at each charge within 0.5 eV of the lowest in r²SCAN. HSE06's and rev-vdW-DF2's formation energies haven't been checked against measurements.", "r²SCAN": {"program": "VASP, shifted towards our DFT code", "charge": 3, "energy_eV": 2.44}, "HSE06": {"program": "our DFT code", "charge": 3, "energy_eV": 2.1, "by_charge_with_fermi_level_at_valence_band_top_eV": {"+5": -10.83, "+3": -5.83, "+1": 0.6, "−1": 8.88, "−3": 17.63}}, "rev-vdW-DF2": {"program": "VASP, shifted towards our DFT code", "charge": 3, "energy_eV": 2.71}, "agreement": {"on_the_sign": "they agree", "spread_eV": 0.61, "spread_as_percent_of_the_mean_size": 25}}, "explaining_quantities": {"about": "These are for the first supercell, and the charges that came out stable, except those whose energy is only an estimate. Each functional relaxes from the last one's structure, and stops once it's predicted to gain under 8 meV more (16 in r²SCAN, after its first step), so distances may be a few hundredths of an Å off its own minimum, or still the last one's. One k-point can split bonds that should be equal, by as much as 6% for a soft centre in a narrow gap, and so a splitting of that size doesn't show a real distortion. A guest's move off its site may be false too. Orbitals are Kohn–Sham ones at the supercell's one k-point, which misses the band edges, and count from that functional's own valence-band top with no correction for the cell's charge, so they aren't transition levels. The nearest atoms needn't all be bonded.", "host_band_edges_on_r²SCAN's_structure_with_the_mean_potentials_aligned": {"r²SCAN": {"valence_band_top_eV": 0.0, "conduction_band_bottom_eV": 4.15}, "HSE06": {"valence_band_top_eV": -0.7, "conduction_band_bottom_eV": 4.51}}, "host_static_permittivity_in_r²SCAN_principal_values": [16.5, 21.0, 22.8], "r²SCAN": {"moments_and_shares": "within VASP's atomic spheres", "by_charge": {"+5": {"nearest_atoms_Å": {"O": [1.52, 1.53, 1.53, 1.55]}, "largest_move_of_a_host_atom_Å": 0.7, "the_cell's_moment_μB": 0, "highest_filled_orbital": {"eV": -0.15, "percent_on_the_guest": 0}, "lowest_empty_orbital": {"eV": 4.15, "percent_on_the_guest": 1}}, "+3": {"nearest_atoms_Å": {"O": [1.59, 1.59, 1.65, 2.32]}, "largest_move_of_a_host_atom_Å": 0.63, "the_cell's_moment_μB": 0, "highest_filled_orbital": {"eV": 0.48, "percent_on_the_guest": 24}, "lowest_empty_orbital": {"eV": 4.18, "percent_on_the_guest": 5}}, "+1": {"nearest_atoms_Å": {"O": [1.71, 1.75, 2.26, 2.37]}, "largest_move_of_a_host_atom_Å": 0.31, "the_cell's_moment_μB": 0, "highest_filled_orbital": {"eV": 1.58, "percent_on_the_guest": 33}, "lowest_empty_orbital": {"eV": 4.3, "percent_on_the_guest": 0}}, "-1": {"nearest_atoms_Å": {"O": [1.75, 2.44], "Zr": [2.47, 2.51]}, "largest_move_of_a_host_atom_Å": 0.54, "the_cell's_moment_μB": 0, "highest_filled_orbital": {"eV": 1.76, "percent_on_the_guest": 32}, "lowest_empty_orbital": {"eV": 4.2, "percent_on_the_guest": 4}}, "-3": {"nearest_atoms_Å": {"Zr": [2.44, 2.58, 2.61, 2.64, 2.76, 2.88], "O": [2.52, 2.59, 2.61, 2.61, 2.82, 2.88]}, "largest_move_of_a_host_atom_Å": 1.08, "the_cell's_moment_μB": 0, "highest_filled_orbital": {"eV": 1.99, "percent_on_the_guest": 29}, "lowest_empty_orbital": {"eV": 4.3, "percent_on_the_guest": 0}}}}, "HSE06": {"moments_and_shares": "Hirshfeld's and Voronoi's, in our DFT code", "by_charge": {"+5": {"nearest_atoms_Å": {"O": [1.53, 1.53, 1.53, 1.55]}, "largest_move_of_a_host_atom_Å": 0.71, "the_cell's_moment_μB": 0, "highest_filled_orbital": {"eV": -0.15, "percent_on_the_guest": 0}, "lowest_empty_orbital": {"eV": 5.31, "percent_on_the_guest": 2}}, "+3": {"nearest_atoms_Å": {"O": [1.59, 1.59, 1.65, 2.31]}, "largest_move_of_a_host_atom_Å": 0.65, "the_cell's_moment_μB": 0, "highest_filled_orbital": {"eV": 0.67, "percent_on_the_guest": 30}, "lowest_empty_orbital": {"eV": 5.33, "percent_on_the_guest": 10}}, "+1": {"nearest_atoms_Å": {"O": [1.69, 1.73, 2.28, 2.38]}, "largest_move_of_a_host_atom_Å": 0.32, "the_cell's_moment_μB": 0, "highest_filled_orbital": {"eV": 1.95, "percent_on_the_guest": 40}, "lowest_empty_orbital": {"eV": 5.44, "percent_on_the_guest": 0}}, "-1": {"nearest_atoms_Å": {"O": [1.73, 2.45], "Zr": [2.48, 2.52]}, "largest_move_of_a_host_atom_Å": 0.52, "the_cell's_moment_μB": 0, "highest_filled_orbital": {"eV": 2.1, "percent_on_the_guest": 40}, "lowest_empty_orbital": {"eV": 5.31, "percent_on_the_guest": 9}}, "-3": {"nearest_atoms_Å": {"Zr": [2.46, 2.58, 2.61, 2.64, 2.76, 2.88], "O": [2.51, 2.59, 2.6, 2.61, 2.81, 2.87]}, "largest_move_of_a_host_atom_Å": 1.06, "the_cell's_moment_μB": 0, "highest_filled_orbital": {"eV": 2.35, "percent_on_the_guest": 39}, "lowest_empty_orbital": {"eV": 5.41, "percent_on_the_guest": 1}}}}, "DD-RSH-CAM": {"moments_and_shares": "Hirshfeld's and Voronoi's, in our DFT code", "by_charge": {"+5": {"nearest_atoms_Å": {"O": [1.52, 1.52, 1.52, 1.54]}, "largest_move_of_a_host_atom_Å": 0.77, "the_cell's_moment_μB": 0, "highest_filled_orbital": {"eV": -0.15, "percent_on_the_guest": 0}, "lowest_empty_orbital": {"eV": 6.32, "percent_on_the_guest": 1}}, "+3": {"nearest_atoms_Å": {"O": [1.57, 1.58, 1.62, 2.33]}, "largest_move_of_a_host_atom_Å": 0.66, "the_cell's_moment_μB": 0, "highest_filled_orbital": {"eV": 0.94, "percent_on_the_guest": 33}, "lowest_empty_orbital": {"eV": 6.39, "percent_on_the_guest": 8}}, "+1": {"nearest_atoms_Å": {"O": [1.66, 1.71, 2.31, 2.38]}, "largest_move_of_a_host_atom_Å": 0.32, "the_cell's_moment_μB": 0, "highest_filled_orbital": {"eV": 2.3, "percent_on_the_guest": 42}, "lowest_empty_orbital": {"eV": 6.48, "percent_on_the_guest": 0}}, "-1": {"nearest_atoms_Å": {"O": [1.71, 2.49], "Zr": [2.47, 2.52]}, "largest_move_of_a_host_atom_Å": 0.5, "the_cell's_moment_μB": 0, "highest_filled_orbital": {"eV": 2.45, "percent_on_the_guest": 42}, "lowest_empty_orbital": {"eV": 6.33, "percent_on_the_guest": 9}}, "-3": {"nearest_atoms_Å": {"Zr": [2.47, 2.59, 2.61, 2.64, 2.77, 2.89], "O": [2.5, 2.6, 2.6, 2.62, 2.79, 2.87]}, "largest_move_of_a_host_atom_Å": 1.02, "the_cell's_moment_μB": 0, "highest_filled_orbital": {"eV": 2.67, "percent_on_the_guest": 41}, "lowest_empty_orbital": {"eV": 6.45, "percent_on_the_guest": 2}}}}}, "structure": {"host": {"relaxed_in": "r²SCAN", "relaxed_by": "our DFT code", "cell": {"a": 5.153, "b": 5.225, "c": 5.33, "beta": 99.41}, "sites": [["Zr", "4e", 0.2239, 0.0421, 0.2903], ["O", "4e", 0.0504, 0.7427, 0.5221], ["O", "4e", 0.4311, 0.167, 0.6554]], "starting_structure": "a measured one from the Crystallography Open Database"}, "defect_in_r²SCAN": {"supercell_vectors_Å": [[6.014, -5.225, -5.27], [6.014, 5.225, -5.27], [3.43, 0.0, 10.51]], "the_16_nearest_atoms_from_the_guest_by_charge_Å": {"+5": [["O", 0.21, -1.17, -0.95], ["O", 0.51, -0.07, 1.44], ["O", 0.8, 1.12, -0.67], ["O", -1.5, 0.37, 0.16], ["Zr", -1.57, -1.08, 1.96], ["Zr", -1.03, 2.41, -1.0], ["Zr", 2.4, -0.48, -1.38], ["O", -0.31, -2.57, 1.23], ["O", -1.52, 0.79, -2.33], ["O", -0.16, 2.71, 1.07], ["Zr", 1.71, 1.95, 1.38], ["O", 3.16, 0.67, 0.3], ["O", -2.6, -1.94, 0.23], ["O", 2.73, -1.89, 0.13], ["O", 1.32, 0.09, -3.11], ["Zr", -1.0, -3.15, -0.74]], "+3": [["O", -0.74, -1.13, 0.84], ["O", -1.06, 1.18, -0.09], ["O", 0.89, 0.7, 1.2], ["O", 1.74, 1.09, -1.06], ["Zr", 0.99, -0.54, -2.38], ["Zr", 0.68, 2.7, 0.16], ["Zr", -2.71, -0.12, 0.75], ["O", -0.75, 0.57, -2.67], ["O", -0.11, -2.22, -1.77], ["O", 2.22, -1.61, -0.77], ["Zr", 0.63, -2.88, 0.16], ["O", 1.56, -1.73, 1.85], ["Zr", 2.94, -0.14, 0.57], ["Zr", 0.12, -0.56, 2.96], ["O", -1.66, 0.54, 2.51], ["O", -3.02, -1.57, -0.73]], "+1": [["O", -0.34, 1.55, 0.64], ["O", 0.07, -0.89, 1.51], ["O", 0.01, 0.91, -2.07], ["O", 0.57, -2.02, -1.1], ["Zr", -1.95, 0.02, 1.4], ["Zr", 1.77, -0.29, -1.75], ["O", 2.47, 1.23, -0.33], ["O", -2.49, -1.48, -0.04], ["Zr", -1.3, 2.35, -1.33], ["Zr", 1.33, -2.6, 0.87], ["O", -2.84, 1.18, -0.27], ["O", 2.87, -1.38, -0.11], ["O", 1.91, 1.24, 2.3], ["Zr", 1.37, 2.79, 0.91], ["O", -0.98, 0.72, 3.22], ["Zr", -1.25, -2.95, -1.28]], "-1": [["O", -0.82, -1.23, 0.94], ["O", 1.66, 1.4, -1.11], ["Zr", -2.39, 0.35, 0.52], ["Zr", 0.69, -2.41, -0.02], ["O", -1.41, 2.25, -0.06], ["O", 1.38, 1.65, 1.63], ["Zr", 0.98, -0.16, -2.51], ["Zr", 0.19, -0.1, 2.7], ["O", 1.78, -1.26, 1.76], ["O", -0.01, -1.92, -2.05], ["Zr", 2.76, 0.3, 0.54], ["O", 2.36, -1.25, -0.97], ["O", -1.55, 0.93, 2.4], ["Zr", 0.54, 3.0, 0.15], ["O", -0.74, 0.98, -2.8], ["O", -2.94, -1.16, -0.9]], "-3": [["Zr", -2.34, -0.01, 0.7], ["O", -1.55, 1.98, 0.09], ["Zr", 0.54, -2.51, 0.2], ["O", -1.01, -1.84, 1.51], ["O", 1.42, 1.31, 1.75], ["O", 2.0, 1.21, -1.15], ["Zr", 1.05, -0.33, -2.37], ["Zr", 0.54, 2.58, 0.19], ["Zr", 0.16, -0.41, 2.73], ["O", -0.03, -2.1, -1.88], ["Zr", 2.82, 0.08, 0.58], ["O", 2.33, -1.49, -0.82], ["O", -0.71, 0.76, -2.74], ["O", 1.81, -1.52, 1.88], ["O", -1.57, 0.68, 2.56], ["O", -2.95, -1.48, -0.75]]}}}, "notes": {"on all the methods": ["Charges from +5 to −3 were calculated, in a supercell of 72 atoms whose images lie 9.6 Å apart. There, at one mean-value k-point, away from Γ, VASP relaxed 155 defect structures with PBEsol, and then, with r²SCAN, the best at each charge that the defect held. A relaxation stops, often at its first step in the second functional, once it is predicted to gain under 4 meV more in the first or 8 meV in the second (16 after its first step), and that gain is counted. One that runs out of steps may have up to 50 meV left. The size correction (after Kumagai and Oba) uses a static permittivity of 17 to 23 by axis. Of the structures in PBEsol, 84 began from random places, at charges of +5, +3, +2, +1, −1, −2 and −3, and four of these came to no usable end. Where PBEsol left other forms near the best there, the lowest few were relaxed in r²SCAN too. Last, 19 in PBEsol began from the best structure of a nearby charge. That stage, with its finds carried to nearby charges, lowered the first supercell's own state by 0.33 eV at +5.", "Only its likeliest places and some random ones were calculated, so a lower one may have been missed.", "A guest that takes a host atom's site, and leaves that atom between the others, can count as this defect too, but the search often misses such forms. The values aren't compared with those of the two as separate defects, which may cost less.", "Only the nearest neighbours are listed, so longer bonds may be left out.", "Every value leaves out spin–orbit coupling, which in r²SCAN hardly changes the host's gap.", "The host was relaxed with its symmetry kept. On a coarser k-mesh that both codes took, VASP's gap with the supercell's PAW files differs from our DFT code's in HSE06 by +0.003 eV (+0.1%), and in DD-RSH-CAM by +0.014 eV (+0.2%).", "DD-RSH-CAM's share of exact exchange comes from the electronic permittivity in r²SCAN, and wasn't made self-consistent. Fitted to the screening in the random-phase approximation on r²SCAN's bands, its inverse range is 1.47 Å⁻¹.", "The search can still miss a lower structure. In 91 settled defects of a random sample, twelve further random starting structures at each charge that they held lowered the least energy at some Fermi level by over 0.1 eV in 11, in r²SCAN's first supercell. The median of those falls was 0.4 eV (17% of the gap), and the largest 1.9 eV. Counting unstable charges too, 27 of 424 states fell by over 0.1 eV. This record's values include no such further random structures.", "At a charge of +5, the stage with random starts replaced the search's earlier state, for a gain of under 0.5 eV. That earlier state didn't go on to any larger supercell or hybrid, where it could be the lower. ", "To scale any error here, 0.1 eV is 1.9% of this crystal's gap in HSE06. The tests and other runs of ours that the methods' notes cite mostly used earlier builds of the programs."], "on r²SCAN": ["Aligned by the mean electrostatic potential, HSE06's valence-band top lies 0.70 eV below r²SCAN's, and its conduction-band bottom 0.36 eV above r²SCAN's, whose gap is 4.15 eV with the supercell's settings. Unless it is said below, a deep level stays put while those edges move, so its depth changes by that edge's shift.", "With r²SCAN, VASP also relaxed the states that are stable or nearly so in a larger supercell, of 144 atoms whose images lie 12.5 Å apart, and corrected them likewise. That changed their energies by +0.15 eV at +5, −0.06 eV at +4, −0.01 eV at +3, +0.04 eV at +2, +0.01 eV at +1, +0.01 eV at 0, 0.00 eV at −1, +0.04 eV at −2 and +0.13 eV at −3. The results include those changes, while the structures and the relaxation that follows a capture are the first cell's. Any other charge takes the change of the nearest one that was repeated. Counting from the valence-band top, the first cell alone gave (+5/+3) at 2.51 eV; (+3/+1) at 3.04 eV; (+1/−1) at 4.02 eV; (−1/−3) at 4.20 eV.", "The level (+5/+3) takes more than one electron at once (negative U), and there the charge +4 lies 0.78 eV higher. The level (+3/+1) takes more than one electron at once (negative U), and there the charge +2 lies 0.46 eV higher. The level (+1/−1) takes more than one electron at once (negative U), and there the charge 0 lies 0.84 eV higher with its electron self-trapped (and its self-interaction taken out). The level (−1/−3) takes more than one electron at once (negative U), and there the charge −2 lies 0.45 eV higher.", "At a charge of −3, it has 6 Zr at 2.44 to 2.88 Å and 7 O at 2.52 to 2.93 Å, and one O atom has moved 1.1 Å away from it. At a charge of −1, it has 1 O at 1.75 Å. At a charge of +1, it has 2 O at 1.71 to 1.75 Å. At a charge of +3, it has 3 O at 1.59 to 1.65 Å. At a charge of +5, it has 4 O at 1.52 to 1.55 Å, and 3 O atoms have moved 0.6 to 0.7 Å towards it.", "At a charge of +2 the defect can capture an electron from the conduction-band bottom, which frees 2.61 eV. The atoms then move, by 1.9 amu^½ Å in mass-weighted distance, and give 1.19 eV to phonons, so the emission peaks at 1.41 eV. Of that relaxation, 0.31 eV is the correction for the cell's size, mostly for the ions' polarisation beyond it. The motion and its forces are only those within the cell. By the forces that set off that motion, the phonons' mean energy is 68 meV, and so the Huang–Rhys factor is 18. That makes the band 0.67 eV wide at half its height in the cold, and 0.72 eV at 300 K. The two states' parabolas cross 0.42 eV up, which is the classical barrier to capture without light. Any error in HSE06's gap passes into these energies. This capture is at the level (+2/+1), 2.60 eV above the valence-band top and 2.61 eV below the conduction-band bottom. That isn't among the levels above, since the state at a charge of +2 misses being stable by 0.46 eV where it comes nearest. In that state, with one unpaired electron and 40% of the atoms' spin on one P, it has 2 O at 1.62 Å. Stiff modes rule the phonons' mean energy, so the Huang–Rhys factor is a lower bound. In our tests of an earlier version of this method in GaN, emission peaks were 0.15 to 0.9 eV too low, or 4 to 26% of its gap.", "At a charge of +5 the correction for the cell's size is 3.4 eV. It takes the charge as a point, and hasn't been tested here at so high a charge, so what rests on that state is less sure than usual.", "With the Fermi level at the valence-band top, the formation energy is 5.59 eV at a charge of 0. By these runs that charge is never stable.", "With the Fermi level less than 2.05 eV above the valence-band top its energy is below zero, so it would form until it had pushed the Fermi level back.", "The size correction reaches 3.4 eV in the first supercell, so the energy at a charge of +5 and +4 is less sure. HSE06 often makes so wide a gap too narrow, by a few tenths of an eV or, in the widest, by over 2 eV, so levels may lie further from one edge or both than is given, and one just inside the true gap may be missed. The edges' error also passes into the formation energies of charged states, and of those with a shallow or localised carrier.", "The chemical potentials rest on energies at 0 K in r²SCAN, by our DFT code, of the elements, the host and any competing phases, each relaxed within its symmetry and searched for lower magnetic states in small cells. Those phases were picked from lists of known and predicted crystals by earlier calculations and learned potentials' estimates, so one may have been missed. Unmeasured cells that seem to be only the host with a little of the guest weren't counted."], "on HSE06": ["Our DFT code then relaxed the perfect cell and ten of the defect's structures in HSE06, on the same lattice. The perfect cell's atoms moved by up to 0.01 Å, which gained 0.04 eV, and the defect's structures were given the same moves beforehand. The valence-band top and the gap of 5.29 eV are HSE06's by our DFT code for the crystal's own cell, whose atoms were relaxed likewise, but on a k-mesh and with its symmetry kept. That widened the gap by 0.08 eV.", "At each structure's end our DFT code searched for a lower electronic state, with the net spin free. The atoms were held in that search, so it can miss a state that is lower only once they have moved. For the states that count it found none more than 0.03 eV lower.", "With r²SCAN, VASP also relaxed the states that are stable or nearly so in a larger supercell, of 144 atoms whose images lie 12.5 Å apart, and corrected them likewise. That changed their energies by +0.15 eV at +5, −0.06 eV at +4, −0.01 eV at +3, +0.04 eV at +2, +0.01 eV at +1, +0.01 eV at 0, 0.00 eV at −1, +0.04 eV at −2 and +0.13 eV at −3. HSE06 wasn't run in that cell, and its energies at those charges are given the same changes. Any other charge takes the change of the nearest one that was repeated.", "As the Fermi level rises through the gap, the defect's charge goes from +5 to +3, then +1, then −1, then −3. (+5/+3) lies 2.50 eV above the valence-band top and 2.79 eV below the conduction-band bottom. It takes more than one electron at once (negative U), and there the charge +4 lies 0.88 eV higher. (+3/+1) lies 3.22 eV above the valence-band top and 2.07 eV below the conduction-band bottom. It takes more than one electron at once (negative U), and there the charge +2 lies 0.63 eV higher. (+1/−1) lies 4.14 eV above the valence-band top and 1.15 eV below the conduction-band bottom. It takes more than one electron at once (negative U), and there the charge 0 lies 1.03 eV higher. (−1/−3) lies 4.37 eV above the valence-band top and 0.92 eV below the conduction-band bottom. It takes more than one electron at once (negative U), and there the charge −2 lies 0.53 eV higher.", "Counting from the valence-band top, the study from r²SCAN's energies, in HSE06's gap of 5.21 eV on r²SCAN's structure, has (+5/+3) at 2.44 eV; (+3/+1) at 3.05 eV; (+1/−1) at 4.01 eV; (−1/−3) at 4.26 eV.", "At a charge of −3, it has 6 Zr at 2.46 to 2.88 Å and 7 O at 2.51 to 2.94 Å, and one O atom has moved 1.1 Å away from it. At a charge of −1, it has 1 O at 1.73 Å. At a charge of +1, it has 2 O at 1.69 to 1.73 Å. At a charge of +3, it has 3 O at 1.59 to 1.65 Å. At a charge of +5, it has 4 O at 1.54 Å, and 3 O atoms have moved 0.6 to 0.7 Å towards it.", "The defect's own relaxation in HSE06 gained 0.05 eV at +5, 0.04 eV at +4, 0.03 eV at +3, 0.03 eV at +2, 0.03 eV at +1, 0.03 eV at 0, 0.03 eV at −1, 0.02 eV at −2 and 0.02 eV at −3.", "At a charge of +5 the correction for the cell's size is 2.0 eV. It takes the charge as a point, and hasn't been tested here at so high a charge, so what rests on that state is less sure than usual.", "HSE06 often makes so wide a gap too narrow, by a few tenths of an eV or, in the widest, by over 2 eV, so levels may lie further from one edge or both than is given, and one just inside the true gap may be missed."], "on DD-RSH-CAM": ["Our DFT code then relaxed the perfect cell and ten of the defect's structures in DD-RSH-CAM, on the same lattice. The perfect cell's atoms moved by up to 0.06 Å, which gained 0.17 eV, and the defect's structures were given the same moves beforehand. The valence-band top and the gap of 6.33 eV are DD-RSH-CAM's by our DFT code for the crystal's own cell, whose atoms were relaxed likewise, but on a k-mesh and with its symmetry kept. That widened the gap by 0.17 eV. DD-RSH-CAM's share of exact exchange falls from 100% at short range to 21% at long range, which is the inverse of the crystal's electronic permittivity, and is half way between at 0.3 Å. Where a band edge is made of d levels whose shell isn't full, DD-RSH-CAM's gap can be far too wide: by 1 to 3 eV in the monoxides from MnO to NiO (Liu et al., 2020, J. Phys.: Condens. Matter 32, 015502). In our tests it is 0.7 eV too wide in TiO₂, whose shell is empty, and in LiCoO₂, whose cobalt has no moment, it is 6.5 eV where HSE06 gives 4.2.", "At each structure's end our DFT code searched for a lower electronic state, with the net spin free. The atoms were held in that search, so it can miss a state that is lower only once they have moved. For the states that count it found none more than 0.03 eV lower.", "With r²SCAN, VASP also relaxed the states that are stable or nearly so in a larger supercell, of 144 atoms whose images lie 12.5 Å apart, and corrected them likewise. That changed their energies by +0.15 eV at +5, −0.06 eV at +4, −0.01 eV at +3, +0.04 eV at +2, +0.01 eV at +1, +0.01 eV at 0, 0.00 eV at −1, +0.04 eV at −2 and +0.13 eV at −3. DD-RSH-CAM wasn't run in that cell, and its energies at those charges are given the same changes. Any other charge takes the change of the nearest one that was repeated.", "As the Fermi level rises through the gap, the defect's charge goes from +5 to +3, then +1, then −1, then −3. (+5/+3) lies 3.22 eV above the valence-band top and 3.11 eV below the conduction-band bottom. It takes more than one electron at once (negative U), and there the charge +4 lies 1.00 eV higher. (+3/+1) lies 4.02 eV above the valence-band top and 2.31 eV below the conduction-band bottom. It takes more than one electron at once (negative U), and there the charge +2 lies 0.71 eV higher. (+1/−1) lies 4.88 eV above the valence-band top and 1.45 eV below the conduction-band bottom. It takes more than one electron at once (negative U), and there the charge 0 lies 0.94 eV higher. (−1/−3) lies 5.09 eV above the valence-band top and 1.24 eV below the conduction-band bottom. It takes more than one electron at once (negative U), and there the charge −2 lies 0.53 eV higher.", "Counting from the valence-band top, the study from r²SCAN's energies, in HSE06's gap of 5.2 eV, has (+5/+3) at 2.44 eV; (+3/+1) at 3.05 eV; (+1/−1) at 4.01 eV; (−1/−3) at 4.26 eV. That puts (+5/+3) 2.77 eV, (+3/+1) 2.15 eV, (+1/−1) 1.19 eV and (−1/−3) 0.95 eV below HSE06's conduction-band bottom.", "At a charge of −3, it has 6 Zr at 2.47 to 2.89 Å and 8 O at 2.50 to 3.01 Å, and one O atom has moved 1.0 Å away from it. At a charge of −1, it has 1 O at 1.71 Å. At a charge of +1, it has 2 O at 1.66 to 1.71 Å. At a charge of +3, it has 3 O at 1.57 to 1.62 Å. At a charge of +5, it has 4 O at 1.52 Å, and 3 O atoms have moved 0.6 to 0.8 Å towards it.", "The defect's own relaxation in DD-RSH-CAM gained 0.30 eV at +5, 0.18 eV at +4, 0.16 eV at +3, 0.12 eV at +2, 0.11 eV at +1, 0.09 eV at 0, 0.13 eV at −1, 0.06 eV at −2 and 0.09 eV at −3.", "At a charge of +5 the correction for the cell's size is 2.0 eV. It takes the charge as a point, and hasn't been tested here at so high a charge, so what rests on that state is less sure than usual."]}, "run_times": ["HSE06 single point, with a search for lower states, in our DFT code (72 atoms): 295 s on 8 vCPUs (AMD EPYC).", "HSE06 relaxation, with a search for lower states, in our DFT code (72 atoms): 188 s on 8 vCPUs (AMD EPYC).", "HSE06 band edges of the host in our DFT code (12 atoms): 12 s on 16 vCPUs (AMD EPYC).", "HSE06 relaxation of the host's own cell in our DFT code (12 atoms): 41 s on 8 vCPUs (AMD EPYC).", "HSE06 band edges of the host in our DFT code (12 atoms): 31 s on 8 vCPUs (Intel Xeon).", "HSE06 relaxation, with a search for lower states, in our DFT code, 10 runs (73 atoms): 16 to 30 s each on one H200.", "DD-RSH-CAM single point, with a search for lower states, in our DFT code (72 atoms): 439 s on 8 vCPUs (AMD EPYC).", "DD-RSH-CAM relaxation, with a search for lower states, in our DFT code (72 atoms): 479 s on 8 vCPUs (AMD EPYC).", "DD-RSH-CAM band edges of the host in our DFT code (12 atoms): 20 s on 16 vCPUs (AMD EPYC).", "DD-RSH-CAM relaxation of the host's own cell in our DFT code (12 atoms): 230 s on 8 vCPUs (Intel Xeon).", "DD-RSH-CAM band edges of the host in our DFT code (12 atoms): 51 s on 8 vCPUs (AMD EPYC).", "DD-RSH-CAM relaxation, with a search for lower states, in our DFT code, 10 runs (73 atoms): 26 to 45 s each on one H200.", "HSE06 single point of a reference in our DFT code (4 atoms): 20 s on 8 vCPUs (AMD EPYC).", "r²SCAN single point, with a search for lower states, in our DFT code, 6 runs (72 to 73 atoms): 36 to 39 s each on 8 vCPUs (AMD EPYC).", "r²SCAN single point of a reference in our DFT code (4 atoms): 3 s on 8 vCPUs (AMD EPYC).", "G₀W₀ of the host in our DFT code (12 atoms): 22 s on 16 vCPUs (AMD EPYC).", "G₀W₀ of a doped supercell in our DFT code, 5 runs (73 atoms): 41 to 66 s each on 16 vCPUs (AMD EPYC)."]}